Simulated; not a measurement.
{"formula": "Rb2SrP2O7", "space_group": "C2/c", "property": "elastic stiffness", "method": {"name": "r²SCAN, from the stresses under strains of about 1% with the atoms relaxed, at 0 K", "program": "dft", "known_error": "In our tests of r²SCAN on semiconductors and insulators without moments, the bulk modulus was typically 6% from the measured one (167 crystals), and the shear modulus 4%, mostly too high (57)."}, "notes": ["The constants are the independent ones, in Voigt's notation, with x along a and y in the plane of a and b.", "The first three moduli are a polycrystal's, as Hill's means of Reuss's and Voigt's bounds, and they give the sound speeds and the Debye temperature. The hydrostatic bulk modulus is a single crystal's, in the limit of zero pressure. The minimum conductivity is Cahill's estimate of what vibrations alone would carry in the same solid fully disordered, at high temperature, and isn't the crystal's.", "An elastically stable crystal can still have unstable vibrations.", "The remaining notes are on the crystal's structure and ground state.", "The gap in r²SCAN is typically 20 to 30% too narrow, by our tests."], "structure": {"cell": {"a": 10.293, "b": 5.884, "c": 13.477, "beta": 107.02}, "sites": [["Rb", "8f", 0.149, 0.2182, 0.6664], ["Sr", "4c", 0.25, 0.25, 0], ["P", "8f", 0.0268, 0.2743, 0.3648], ["O", "4e", 0, 0.1575, 0.25], ["O", "8f", 0.1007, 0.5023, 0.8643], ["O", "8f", 0.115, 0.3058, 0.1234], ["O", "8f", 0.1103, 0.0943, 0.4357]], "relaxed_in": "r²SCAN", "starting_structure": "a measured one from the Crystallography Open Database"}, "values": {"bulk_modulus_GPa": 46.2, "shear_modulus_GPa": 23.1, "young_modulus_GPa": 59.3, "poisson_ratio": 0.29, "elastically_stable": true, "elastic_constants_GPa": {"C11": 90.5, "C12": 27.8, "C13": 33.1, "C22": 87.6, "C23": 23.1, "C33": 72.5, "C44": 18.7, "C55": 24.6, "C66": 22.3, "C15": -11.6, "C25": 10.5, "C35": -4.1, "C46": 1.7}, "density_g_per_cm3": 3.68, "hydrostatic_bulk_modulus_GPa": 45.9, "bulk_modulus_bounds_GPa": [45.9, 46.5], "shear_modulus_bounds_GPa": [21.9, 24.2], "universal_anisotropy_index": 0.54, "bulk_over_shear_modulus": 2.0, "young_moduli_along_x_y_z_GPa": [65.0, 67.8, 58.1], "linear_compressibilities_along_x_y_z_per_TPa": [5.74, 7.08, 8.98], "longitudinal_sound_speed_km_per_s": 4.57, "transverse_sound_speed_km_per_s": 2.5, "mean_sound_speed_km_per_s": 2.79, "debye_temperature_K": 328, "minimum_lattice_thermal_conductivity_W_per_m_K": 0.83}, "ground_state": {"method": "r²SCAN", "program": "dft", "energy_above_hull_meV_per_atom": 0, "magnetic_order": "none"}, "run_times": {"this_property": ["r²SCAN relaxation in a fixed cell for the elastic constants, 9 runs (24 atoms, 50 k-points): from 10 s (1 step) to 41 s (7 steps) on 16 vCPUs (AMD EPYC), summing to 3.8 min."]}}